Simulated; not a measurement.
{"formula": "FePt4Zn3", "space_group": "Pmma", "property": "Bader charges", "method": {"name": "r²SCAN, with Bader's analysis of the density", "program": "our DFT code", "known_error": "In our tests on over 100 crystals, our DFT code's and VASP's mean charges of an element differed by 0.01 e in the median, and by about 0.3 e at most, in perchlorates, where our DFT code's match a calculation with all the electrons."}, "notes": ["Sites are numbered by element in the order of the structure's list, and are given only where an element's atoms differ by 0.05 e or more.", "A Bader charge is not an oxidation state: in a salt it's usually smaller, and in an alloy it also counts how the atoms share the space.", "Our own script averages the atoms' charges, and gives any maximum of the density on a bond between two like atoms of a non-metal or metalloid to those atoms.", "Electrons between the atoms, as in an electride, count as an atom's unless the density has a maximum there.", "The values leave out spin–orbit coupling.", "The remaining notes are on the crystal's structure and ground state.", "r²SCAN puts the magnetic metals Cr, Fe and Co too low in energy beside many of their compounds, so one that has been made can seem unstable, most of all where that element is among its competing phases.", "r²SCAN can give a metal moments that are too large, or that the real one lacks, and can choose the wrong order."], "structure": {"cell": {"a": 8.896, "b": 5.64, "c": 4.516}, "sites": [["Fe", "2a", 0, 0, 0], ["Pt", "4h", 0, 0.2492, 0.5], ["Pt", "4k", 0.25, 0.2493, 0.0879], ["Zn", "2b", 0, 0.5, 0], ["Zn", "2e", 0.25, 0, 0.5895], ["Zn", "2f", 0.25, 0.5, 0.5872]], "relaxed_in": "r²SCAN", "starting_structure": "a calculated one from the Alexandria database"}, "values": {"mean_charges_e": {"Fe": 0.9, "Pt": -0.72, "Zn": 0.65}, "charges_of_unlike_sites_e": {"Zn1": 0.62, "Zn2": 0.66, "Zn3": 0.67}, "mean_basin_volumes_Å3": {"Fe": 9.8, "Pt": 18.3, "Zn": 10.1}}, "ground_state": {"method": "r²SCAN", "program": "our DFT code", "energy_above_hull_meV_per_atom": 31, "magnetic_order": "ferromagnetic"}, "run_times": {"this_property": ["Our DFT code, r²SCAN single point with Bader charges (16 atoms, 384 k-points, spin-polarised): 68 s on 16 vCPUs (AMD EPYC)."]}}